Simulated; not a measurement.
{"formula": "Fe2Pd9Au", "space_group": "P4/mmm", "property": "orbital make-up of the electronic states", "method": {"name": "r²SCAN, with Löwdin's projections of the states", "program": "our DFT code", "known_error": "In our tests on 61 crystals, our DFT code and VASP agreed within 0.05 eV on a centre and 1 point on a share nine times in ten, but another choice of orbitals often changes a share by 10 to 60% of itself, and typically moves a centre by 0.1 eV, or by 0.3 for an early metal's d and 0.7 for a metal's p."}, "notes": ["Our DFT code projects the states on free atoms' orbitals, made orthogonal by Löwdin's method, and our own script averages over energy, so counts and shares are approximate.", "A shell's centre is the mean energy of the middle 80% of its filled states, over all its element's atoms, and its marks are the means around their 10% and 90% points. Its count includes its share of the bonds, so a formally empty shell has one too.", "Energies are from the Fermi level, and states are counted down to −12 eV. A shell may have gaps between its marks, so its centre is a mean and needn't be a level. Weight in a distant band can pull a mark far out, and the centre too.", "Densities of states are of both spins, and are converged to about 5%, except beside narrow peaks and in dips. Those at the Fermi level are averaged over about 0.1 eV, so beside a steep edge they take in its tail.", "The rest of the states lies in shells that aren't named, such as most elements' outer s, or in no orbital, as between the atoms. Most metals' empty p shells aren't projected on, so their neighbours' counts and shares take in part of that weight.", "These states are calculated without spin–orbit coupling, which would split Au 5d.", "The remaining notes are on the crystal's structure and ground state.", "r²SCAN puts the magnetic metals Cr, Fe and Co too low in energy beside many of their compounds, so one that has been made can seem unstable, most of all where that element is among its competing phases.", "r²SCAN can give a metal moments that are too large, or that the real one lacks, and can choose the wrong order."], "values": {"filled_shells": {"Fe 3d": {"electrons_per_atom": 6.3, "centre_eV": -4.05, "lower_mark_eV": -5.5, "upper_mark_eV": -1.3}, "Pd 4d": {"electrons_per_atom": 9.3, "centre_eV": -2.76, "lower_mark_eV": -5.0, "upper_mark_eV": -0.8}, "Au 5d": {"electrons_per_atom": 9.7, "centre_eV": -4.14, "lower_mark_eV": -5.5, "upper_mark_eV": -1.5}}, "states_at_the_fermi_level_per_eV_per_atom": 0.66, "mean_states_per_eV_per_atom_in_ranges_from_the_fermi_level": {"−1.5 to 0 eV": 1.36, "−0.3 to 0 eV": 0.83, "0 to 0.3 eV": 0.55, "0 to 1.5 eV": 0.7}, "shares_at_the_fermi_level_percent": {"Pd 4d": 74, "Fe 3d": 10, "Au 5d": 2, "the rest": 14}, "states_at_the_fermi_level_per_eV_per_atom_of_its_element": {"Fe 3d": 0.38, "Pd 4d": 0.66, "Au 5d": 0.19}}, "structure": {"cell": {"a": 3.905, "c": 11.625}, "sites": [["Fe", "2g", 0, 0, 0.3328], ["Pd", "1c", 0.5, 0.5, 0], ["Pd", "2e", 0, 0.5, 0.5], ["Pd", "2h", 0.5, 0.5, 0.3382], ["Pd", "4i", 0, 0.5, 0.1772], ["Au", "1a", 0, 0, 0]], "relaxed_in": "r²SCAN", "starting_structure": "a calculated one from the Alexandria database"}, "ground_state": {"method": "r²SCAN", "program": "our DFT code", "energy_above_hull_meV_per_atom": 5, "magnetic_order": "ferromagnetic"}, "notes_on_the_results": {"notes": ["Within 1.5 eV of the Fermi level the density of states, per eV and atom and averaged over about 0.1 eV, is highest (2.09) at the lower end of that range. Within 1.5 eV of the Fermi level it is lowest (0.30) at the upper end of that range."]}, "run_times": {"this_property": ["Our DFT code, r²SCAN single point with density of states (12 atoms, 243 k-points, 1,734-point k-mesh for the density of states, spin-polarised): 55 s on 16 vCPUs (AMD EPYC)."]}}